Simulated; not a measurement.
{"formula": "As2Se2S", "space_group": "C2/m", "property": "surface energy and band edges", "of": {"face": "(2 0 1)", "termination": "Se, with S at 0.57 Å beneath it as cut"}, "method": {"name": "r²SCAN+rVV10 on a slab, with HSE06 for the band edges that are marked so", "program": "dft", "known_error": "In our tests on ten faces, ionisation energies were on average 0.4 eV off in HSE06 and 0.8 in r²SCAN, and up to 1.1 and 1.7 too low (MgO), and seven faces' affinities 0.3 and 0.4 eV off on average, and up to 0.9 and 1.2; the surface energy is untested."}, "notes": ["Layers, chains or molecules can stay where the learned potential left them, with forces under the limit, so the outer atoms' moves are unsure.", "The cut breaks no bond between nearest neighbours.", "The slab is bare and stoichiometric. A learned potential (PET-OMat) chose its cut and starting positions, from which r²SCAN+rVV10 relaxed it, with its middle held. A reconstruction may have been missed."], "caution": "The crystal's structure or ground state is in some doubt; see the notes after the results.", "structure": {"cell": {"a": 13.73, "b": 3.672, "c": 9.455, "beta": 95.85}, "sites": [["As", "4i", 0.1076, 0, 0.4223], ["As", "4i", 0.2938, 0, 0.8689], ["Se", "4i", 0.2672, 0, 0.3302], ["Se", "4i", 0.4758, 0, 0.7204], ["S", "4i", 0.1431, 0, 0.9568]], "relaxed_in": "r²SCAN+rVV10", "starting_structure": "a calculated one, made by putting other elements into a structure from the Materials Project or the Crystallography Open Database and relaxing it with the learned potential PET-OMat", "slab": {"atoms": 40, "thickness_A": 21.1, "surface_cell": {"a": 3.67, "b": 12.37, "gamma": 98.5}}}, "values": {"surface_energy_J_per_m2": 0.2, "ionisation_energy_eV": 5.37, "electron_affinity_eV": 4.59, "ionisation_energy_hse06_eV": 5.53, "electron_affinity_hse06_eV": 4.42, "gap_at_face_eV": 0.78, "tensile_surface_stress_averaged_over_directions_N_per_m": 0.1, "outer_atoms_move_out_from_slab_middle_A": {"Se": -0.03}}, "ground_state": {"method": "r²SCAN+rVV10", "program": "dft", "energy_above_hull_meV_per_atom": 36, "magnetic_order": "none"}, "notes_on_the_results": {"notes": ["The remaining notes are on the crystal's structure and ground state.", "Another structure of this formula, one from our own calculations in space group P1, whose strongest bonds, judged by their lengths, form layers, lies 34 meV per atom below the crystal.", "At its size, the gap in r²SCAN+rVV10 is typically 20 to 40% too narrow, by our tests, and can be under half the real one."]}, "run_times": {"this_property": ["The learned potential PET-OMat, first guess at the structure, which DFT may not use (10 atoms): 14 s on 4 vCPUs (AMD EPYC).", "The learned potential PET-OMat, screening and relaxations of candidate slabs, 3 runs (at most 128 atoms): from 31 s (1 face) to 3.1 min (15 faces) on 16 vCPUs, summing to 4.8 min.", "r²SCAN+rVV10 relaxation in a fixed cell (20 atoms, 18 k-points, cell with vacuum, 9 steps): 4 s on one H100 GPU.", "r²SCAN+rVV10 single point, 4 runs: from 14 s (10 atoms, 120 k-points) to 31 s (20 atoms, 24 k-points, cell with vacuum) on 4 vCPUs (Intel Xeon 6975P-C), summing to 90 s.", "r²SCAN+rVV10 relaxation in a fixed cell, 5 runs (cell with vacuum): from 22 s (20 atoms, 36 k-points, 7 steps) to 46 s (40 atoms, 12 k-points, 5 steps) on 16 vCPUs (AMD EPYC), summing to 3.1 min.", "r²SCAN+rVV10 single point, 6 runs (cell with vacuum): from 13 s (30 atoms, 10 k-points) to 40 s (40 atoms, 24 k-points) on 16 vCPUs (AMD EPYC), summing to 2.3 min.", "r²SCAN+rVV10 single point, 2 runs (20 atoms, cell with vacuum): 17 s (10 k-points) and 29 s (15 k-points) on 4 vCPUs (AMD EPYC).", "r²SCAN+rVV10 single point with band energies, 3 runs (cell with vacuum): from 28 s (30 atoms, 24 k-points, bands at 21 k-points) to 74 s (40 atoms, 24 k-points, bands at 24 k-points) on 16 vCPUs (AMD EPYC), summing to 2.5 min.", "r²SCAN+rVV10 single point with band energies, 2 runs (10 atoms, bands at 1 k-point): 13 s (81 k-points) and 14 s (96 k-points) on 4 vCPUs (AMD EPYC).", "HSE06 single point with band energies (10 atoms, 81 k-points, bands at 10 k-points): 41 s on 16 vCPUs (AMD EPYC).", "HSE06 single point, 3 runs (cell with vacuum): from 34 s (20 atoms, 10 k-points) to 1.9 min (30 atoms, 10 k-points) on 16 vCPUs (AMD EPYC), summing to 3.3 min.", "Together these used 4.6 vCPU-hours and 4 s of an H100.", "These runs were for 3 cuts of its faces together."]}}